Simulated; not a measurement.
{"formula": "Mn2O3", "space_group": "Ia-3", "property": "relaxed structure and ground state", "method": {"name": "PBEsol", "program": "VASP 6.6.1", "in_general": "The crystal is relaxed with density functional theory in VASP, a plane-wave PAW code, using PBEsol, a GGA functional, with spin. DFT starts from a learned potential's guess (PET-MAD or PET-OMat) where that lies near the starting structure, and from the starting structure too where the guess goes far. A few collinear magnetic orders are tried wherever a moment survives, and the relaxation keeps the starting symmetry unless such an order lowers it. All this is at 0 K, for perfectly ordered crystals, without zero-point energy, spin–orbit coupling, a Hubbard U or long-range dispersion forces. VASP gives the energies, forces and stresses, and our own optimiser moves the atoms and the cell, with the stress corrected for the finite cutoff.", "caveats": ["The ground state's runs didn't search the filling of the open d or f shell, so a state of lower energy, perhaps with a gap, may have been missed."]}, "structure": {"cell": {"a": 9.38}, "sites": [["Mn", "8a", 0, 0, 0], ["Mn", "24d", 0.2847, 0, 0.25], ["O", "48e", 0.0831, 0.1281, 0.6445]], "relaxed_in": "PBEsol", "starting_structure": "a measured one from the Crystallography Open Database", "before_relaxation": {"space_group": "Pbca", "cell": {"a": 9.405, "b": 9.423, "c": 9.416}, "sites": [["Mn", "4a", 0, 0, 0], ["Mn", "4b", 0, 0, 0.5], ["Mn", "8c", 0.0059, 0.2475, 0.2152], ["Mn", "8c", 0.2147, 0.0013, 0.753], ["Mn", "8c", 0.2456, 0.7149, 0.0046], ["O", "8c", 0.0805, 0.6276, 0.1492], ["O", "8c", 0.0851, 0.1299, 0.8557], ["O", "8c", 0.1241, 0.6469, 0.4196], ["O", "8c", 0.1343, 0.1471, 0.5869], ["O", "8c", 0.1443, 0.5824, 0.8745], ["O", "8c", 0.1503, 0.0847, 0.133]]}}, "values": {"volume_Å3_per_atom": 10.32, "density_g_per_cm3": 5.08, "formation_energy_eV_per_atom": -1.625, "band_gap_eV": 0.0, "magnetic_order": "antiferromagnetic", "net_spin_moment_μB_per_formula_unit": 0.0, "largest_atomic_spin_moment_μB": 3.13}, "measured": ["Measured at an unlisted temperature, in space group Pbca: a = 9.405 Å, b = 9.423 Å and c = 9.416 Å (Geller, Acta Crystallographica B, 1971; COD 9007520). The relaxed volume is 1.1% smaller. The relaxed crystal is more symmetric than the measured one: its cell's shape differs by strains of up to 0.1%, and its atoms are displaced by up to 0.07 Å. The measured crystal has twice as many atoms in its primitive cell."], "notes_on_the_results": {"notes": ["Relaxed Mn₂O₃: space group Ia-3, 40 atoms in the primitive cell, 10.32 Å³ per atom, 5.08 g/cm³", "The crystal began in space group Pbca with 80 atoms in the primitive cell, and ended within 0.03 Å of this higher symmetry.", "Neighbours: Mn1 has 6 O at 1.97 Å [MnO₆ octahedron, angles 85 to 95°]. Mn2 has 6 O (2 at 1.91, 2 at 1.99 and 2 at 2.23 Å). O has 4 Mn at 1.91 to 2.23 Å. The shortest Mn–Mn distance is 3.09 Å.", "Formation energy: −1.625 eV per atom, from α-Mn (space group I-43m, taken as ferrimagnetic, unlike the real metal) and O₂ molecules.", "Magnetism: undecided, since the lowest states are too close to rank with confidence. One has a net moment of 3.9 μB per formula unit, and the results here are for another, which is antiferromagnetic, with no net moment. Spins are opposed in 1/3 of the Mn1–Mn2 pairs at 3.09 Å and in 1/3 of the Mn2–Mn2 pairs at 3.11 Å. The moments within atomic spheres, whose radii are about 0.4 of each atom's shortest bond and so grow with it, are Mn1 ±2.89; Mn2 ±3.13, ±3.08 and ±3.05; O ±0.04 μB. A doubled cell would be over our limit of 80 atoms, so spins that are one cell apart were parallel in every start.", "This is the lowest state found from nine collinear starts. On the structure relaxed from parallel spins, rougher runs with fewer k-points give the states these energies in meV per Mn, by the share of pairs that are opposed: this order (1/3 of Mn1–Mn2 at 3.09 Å, 1/3 of Mn2–Mn2 at 3.11 Å, 2/3 of Mn1–Mn2 at 3.55 Å and 2/3 of Mn1–Mn1 at 4.69 Å), −32; 1/3 of Mn1–Mn2 at 3.09 Å, 1/3 of Mn2–Mn2 at 3.11 Å, 2/3 of Mn1–Mn2 at 3.55 Å and 1/3 of Mn1–Mn1 at 4.69 Å, −30; 1/3 of Mn1–Mn2 at 3.09 Å, 2/3 of Mn2–Mn2 at 3.11 Å, 1/3 of Mn1–Mn2 at 3.55 Å and none of Mn1–Mn1 at 4.69 Å, −29; parallel, 0; all of Mn1–Mn2 at 3.09 Å, none of Mn2–Mn2 at 3.11 Å, all of Mn1–Mn2 at 3.55 Å and none of Mn1–Mn1 at 4.69 Å, +32. With the full k-points, this state lies 33 meV per Mn below parallel spins. Relaxing this state failed or led to another, so its structure is not its own minimum. The list leaves out further states, from −28 up.", "Band gap (PBEsol): none, so it is a metal. Its Fermi level lies about 0.2 eV above a gap of about 0.5 eV, with 4 electrons between them for every 40 atoms. The density of states at the Fermi level, averaged over about 0.1 eV, is 0.51 per eV per atom."]}, "run_times": {"this_calculation": ["The learned potential PET-OMat, first guess at the structure, which DFT may not use (80 atoms): 12 s on 4 vCPUs (Intel Xeon).", "VASP, PBEsol single point, 14 runs (spin-polarised): from 21 min (80 atoms, 3×3×3 k-mesh, light settings) to 2.0 h (80 atoms, 54 k-points) on 32 vCPUs, summing to 12 h.", "The learned potential PET-OMat, finite-difference Hessian to precondition DFT's relaxation, 5 runs (80 atoms): 21 to 42 s each on 4 vCPUs (AMD EPYC), summing to 2.8 min.", "VASP, PBEsol relaxation, 2 runs (80 atoms, spin-polarised): 4.6 h (54 k-points, 4 steps) and 6.4 h (36 k-points, 9 steps) on 32 vCPUs.", "VASP, PBEsol relaxation, unfinished, 3 runs (80 atoms, 36 k-points, spin-polarised): 10 h each on 32 vCPUs (AMD EPYC), summing to 30 h.", "VASP, PBEsol single point with band energies (40 atoms, 108 k-points, bands at 78 k-points, spin-polarised): 64 min on 32 vCPUs (AMD EPYC).", "Together these used 1718 vCPU-hours."]}}